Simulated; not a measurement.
{"formula": "HoPaSi2O8", "space_group": "I-4m2", "property": "relaxed structure and formation energy", "method": {"name": "r²SCAN", "program": "Our DFT code, and our DFT code for spin–orbit coupling", "known_error": "On compounds of Pa to Cm in our tests, with or without rVV10, it missed over 50 measured formation enthalpies by 0.07 to 0.08 eV per atom and 147 volumes by 2.2% on average. Its competing phases and elements may have used any of our builds. Put on one zero, their energies agreed within 0.13 meV per atom in nine of ten, but about one magnetic run in fifty ended in another state."}, "notes": ["A learned potential took the relaxation's first steps, and DFT finished it. No distortion of lower symmetry was looked for, except any that an order of spins or orbitals brings, so the crystal may be unstable against one.", "The values with spin–orbit coupling rest on a further run, with no atom moved. All the others leave it out. With Pa to Cm we haven't tested the coupling's effect on the formation energy against measurement, and it can differ much between functionals and between programs.", "The hull is built from a list of measured and predicted phases of these elements, in the same method. Most of those were relaxed by a learned potential and then loosely by DFT, which in a few left the potential's cell as it was.", "A label such as Si1 counts that element's sites, in the structure's order.", "Our list of phases has no other structure of this formula, so none was compared.", "Few compounds of Pa have been made, so a missing competing phase is likelier than usual.", "Ho is calculated as trivalent, with its 4f electrons held in the core, so their moment and levels are left out. Its PAW file is pslibrary's, regenerated with an added f projector that was set by agreement with VASP.", "Protactinium has no stable isotope, so this crystal is radioactive.", "Where empty 5f levels set the gap, that in r²SCAN can be far narrower than a hybrid functional's, and we haven't tested it against measurement.", "With spin–orbit coupling a gap in r²SCAN is usually too narrow, so it needn't be nearer the real one than the gap without."], "values": {"formation_energy_eV_per_atom": -3.536, "energy_above_hull_meV_per_atom": 0, "band_gap_eV": 3.44, "gap_is_direct": false, "least_direct_gap_eV": 3.49, "density_g_per_cm3": 6.58, "volume_Å3_per_atom": 12.2, "magnetic_order_without_4f_moments": "none", "formation_energy_with_spin_orbit_eV_per_atom": -3.545, "band_gap_with_spin_orbit_eV": 3.28, "least_direct_gap_with_spin_orbit_eV": 3.3, "dimensions_of_bonding": 3, "is_polar": false, "nearest_neighbours_Å": {"Si–O": 1.63, "Pa–O": 2.25, "Ho–O": 2.27}, "neighbours": {"Ho": "8 O (4 at 2.27 and 4 at 2.39 Å)", "Pa": "8 O (4 at 2.25 and 4 at 2.35 Å) [distorted PaO₈ triangular dodecahedron]", "Si1": "4 O at 1.63 Å [SiO₄ tetrahedron, angles 101 to 114°]", "Si2": "4 O at 1.63 Å [SiO₄ tetrahedron, angles 98 to 115°]", "O1": "1 Si at 1.63 Å, 1 Pa at 2.25 Å and 1 Ho at 2.39 Å", "O2": "1 Si at 1.63 Å, 1 Ho at 2.27 Å and 1 Pa at 2.35 Å"}, "shortest_distances_of_other_pairs_Å": {"Ho–Si": 3.08, "Pa–Si": 3.08, "Ho–Pa": 3.78, "Si–Si": 3.78}, "lowest_mixture_of_other_formulas": [{"formula": "SiO2", "space_group": "P3_221", "share_of_atoms": 0.5, "formation_energy_eV_per_atom": -3.021, "structure_is_from": "the Materials Project"}, {"formula": "HoPaO4", "space_group": "P4/mmm", "share_of_atoms": 0.5, "formation_energy_eV_per_atom": -4.046, "structure_is_from": "the Materials Project"}], "energy_above_that_mixture_meV_per_atom": -2}, "structure": {"cell": {"a": 6.9, "c": 6.152}, "sites": [["Ho", "2a", 0, 0, 0], ["Pa", "2c", 0, 0.5, 0.25], ["Si", "2b", 0, 0, 0.5], ["Si", "2d", 0, 0.5, 0.75], ["O", "8i", 0.1824, 0, 0.6689], ["O", "8i", 0.3217, 0, 0.0764]], "relaxed_in": "r²SCAN", "before_relaxation": {"source": "a calculated one from the Alexandria database", "space_group": "I-4m2", "cell": {"a": 6.958, "c": 6.199}, "sites": [["Ho", "2a", 0, 0, 0], ["Pa", "2c", 0, 0.5, 0.25], ["Si", "2b", 0, 0, 0.5], ["Si", "2d", 0, 0.5, 0.75], ["O", "8i", 0.1828, 0, 0.6691], ["O", "8i", 0.322, 0, 0.0752]]}}, "notes_on_the_results": {"notes": ["Through its 8 O, Ho shares edges with 4 Pa and 2 Si, and corners with 4 Si. Through its 8 O, Pa shares edges with 4 Ho and 2 Si, and corners with 4 Si. Through its 4 O, Si1 shares edges with 2 Ho, and corners with 4 Pa. Through its 4 O, Si2 shares edges with 2 Pa, and corners with 4 Ho.", "The formation energy is relative to hcp Ho (with weak ferromagnetic 5d moments in r²SCAN; another order or stacking of that metal may lie slightly lower), tetragonal Pa, diamond Si and O₂ molecules.", "Formation energies here have false steps from one lanthanide to the next. In our tests against measurement, and relative to La₂O₃, the sesquioxides in plain r²SCAN are bound too weakly by 0.4 eV for each Pr, 0.25 for Nd and 0.1 for Sm, and too strongly for Tb to Tm. The steps are smaller in alloys. The energy above the hull mostly cancels these steps. These calculations overstate the lanthanides' contraction. In our r²SCAN tests against measured cells, insulators' volumes were typically 2% too large with Pr or Nd and 1 to 2% too small with Dy to Tm, against 0.5% too large with Y, La or Lu.", "No moments survive from a start with parallel spins.", "The band gap is indirect, from a point near k = (0, 0, 0.24) to the zone-boundary point k = (0.5, 0.5, 0.5). The least direct gap lies at the zone-boundary point k = (0.5, 0, 0.5). Here k is in the reciprocal axes of the conventional cell.", "The earlier builds can't add it with PAW files that hold 4f electrons in the core. The two runs' gaps are 3.32 eV with the coupling and 3.48 eV without it, and the gap that is given adds that change to the ground state's own."]}, "run_times": {"relaxation_and_ground_state": ["The learned potential PET-OMat, first guess at the structure, which DFT may not use (12 atoms): 15 s on 4 vCPUs (AMD EPYC).", "Our DFT code, r²SCAN single point, 2 runs (12 atoms): 14 s (4×4×4 k-mesh, spin-polarised) and 17 s (256 k-points) on 4 vCPUs (Intel Xeon).", "Our DFT code, r²SCAN relaxation (12 atoms, 4×4×4 k-mesh, 6 steps): 15 s on 4 vCPUs (Intel Xeon).", "Our DFT code, r²SCAN single point with band energies, 3 runs (12 atoms, 4×4×4 k-mesh): from 15 s (bands at 17 k-points) to 20 s (bands at 61 k-points) on 4 vCPUs (Intel Xeon), summing to 53 s.", "Our DFT code, r²SCAN single point with band energies (12 atoms, 45 k-points, bands at 10 k-points): 40 s on 4 vCPUs (Intel Xeon).", "Our DFT code, r²SCAN+SOC single point with band energies (12 atoms, 45 k-points, bands at 10 k-points, with a search for the band edges over many further k-points): 76 s on 4 vCPUs (Intel Xeon).", "Together these used 15 vCPU-minutes."]}}